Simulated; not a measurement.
{"formula": "C12H8FeMoN2O4", "space_group": "P2_1/m", "property": "Bader charges", "method": {"name": "r²SCAN+rVV10, with Bader's analysis of the density", "program": "our DFT code", "known_error": "In our tests on over 100 crystals, our DFT code's and VASP's mean charges of an element differed by 0.01 e in the median, and by about 0.3 e at most, in perchlorates, where our DFT code's match a calculation with all the electrons."}, "notes": ["Sites are numbered by element in the order of the structure's list, and are given only where an element's atoms differ by 0.05 e or more.", "A Bader charge is not an oxidation state: in a salt it's usually smaller, and in an alloy it also counts how the atoms share the space.", "Our own script averages the atoms' charges, and gives any maximum of the density on a bond between two like atoms of a non-metal or metalloid to those atoms.", "The remaining notes are on the crystal's structure and ground state.", "Without a U, the gap in r²SCAN+rVV10 of a compound with moments on an open d shell can be several times too narrow.", "r²SCAN+rVV10 can choose the wrong magnetic order, or give one to a crystal that really has none."], "caution": "The crystal's structure or ground state is in some doubt; see the notes after the results.", "values": {"mean_charges_e": {"N": -1.35, "H": 0.09, "Fe": 1.6, "Mo": 2.68, "C": 0.17, "O": -1.07}, "charges_of_unlike_sites_e": {"C1": 0.51, "C2": 0.54, "C3": -0.02, "C4": 0.56, "C5": 0.0, "C6": -0.01, "C7": -0.03, "C8": 0.0, "C9": 0.01, "C10": -0.01, "C11": -0.03, "C12": 0.48, "O1": -0.94, "O2": -1.1, "O3": -1.11}, "mean_basin_volumes_Å3": {"N": 12.6, "H": 6.2, "Fe": 10.2, "Mo": 11.2, "C": 9.7, "O": 17.4}}, "structure": {"cell": {"a": 8.791, "b": 6.303, "c": 10.484, "beta": 100.61}, "sites": [["N", "2e", 0.0682, 0.25, 0.3885], ["N", "2e", 0.1436, 0.25, 0.1556], ["H", "2e", 0.1225, 0.25, 0.8341], ["H", "2e", 0.1308, 0.25, 0.5874], ["H", "2e", 0.3087, 0.25, 0.0387], ["H", "2e", 0.5566, 0.25, 0.1925], ["H", "2e", 0.6261, 0.25, 0.9759], ["H", "2e", 0.6403, 0.25, 0.4366], ["H", "2e", 0.8356, 0.25, 0.8389], ["H", "2e", 0.8593, 0.25, 0.6262], ["Fe", "2e", 0.2885, 0.25, 0.34], ["Mo", "2e", 0.4975, 0.25, 0.6831], ["C", "2e", -0.0096, 0.25, 0.1597], ["C", "2e", 0.0332, 0.25, 0.5071], ["C", "2e", 0.0782, 0.25, 0.924], ["C", "2e", 0.1856, 0.25, 0.0402], ["C", "2e", 0.6768, 0.25, 0.1818], ["C", "2e", 0.7158, 0.25, 0.0622], ["C", "2e", 0.7598, 0.25, 0.4231], ["C", "2e", 0.7926, 0.25, 0.2969], ["C", "2e", 0.874, 0.25, 0.0477], ["C", "2e", 0.881, 0.25, 0.5278], ["C", "2e", 0.9222, 0.25, 0.9272], ["C", "2e", 0.9499, 0.25, 0.2847], ["O", "2e", 0.3747, 0.25, 0.7929], ["O", "2e", 0.3854, 0.25, 0.5227], ["O", "4f", 0.3837, 0.5169, 0.2946]], "relaxed_in": "r²SCAN+rVV10", "starting_structure": "a measured one from the Crystallography Open Database"}, "ground_state": {"method": "r²SCAN+rVV10", "program": "our DFT code", "energy_above_hull_meV_per_atom": 173, "magnetic_order": "ferromagnetic", "kind_of_order_is_decided_in_this_method": false}, "notes_on_the_results": {"notes": ["The remaining notes are on the crystal's structure and ground state.", "The crystal's relaxation moved far from the starting structure.", "Its volume ends 6% smaller than in the measured structure from which it began. The calculation leaves out thermal and zero-point expansion.", "The magnetic order is undecided, since the lowest states are too close to rank with confidence."]}, "run_times": {"this_property": ["Our DFT code, r²SCAN+rVV10 single point with Bader charges (56 atoms, 72 k-points, spin-polarised): 91 s on 16 vCPUs (AMD EPYC)."]}}